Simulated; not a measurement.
{"material": "amorphous H₃₂N₃₁Si₃₀B₇ at 2.419 g/cm³", "nominal_atomic_percent": {"B": 7.0, "H": 32.0, "N": 31.0, "Si": 30.0}, "how_its_cells_were_made": "Learned potentials (NEPs) cooled 6 melts of about 128 atoms (starting temperature 3500 to 3800 K) at 7.8 to 33 K/ps, at the stated density. Of several coolings of each, the amorphous one of lowest energy was annealed by the learned potential PET-MAD. The amorphous ones were 1 from NEP89 and 5 from the NEP fitted to PBEsol. VASP, in r²SCAN+rVV10 without spin, then relaxed each glass's atoms at 0 K. Springs hindered gas molecules from forming while it was hot. The density is an input. So fast a quench leaves far more dangling bonds than a real film has, and the composition may really crystallise or unmix.", "cell": "Number 5 of 6. One cell's values scatter about the glass's.", "atoms_in_the_cell": {"B": 9, "H": 42, "N": 39, "Si": 39}, "structure": {"method": "A learned potential's quench, last relaxed in r²SCAN+rVV10 by our DFT code.", "cubic_cell_side_angstrom": 10.693, "positions_angstrom": {"B": [[0.61, 8.6, 1.08], [1.3, 5.13, 1.92], [2.53, 9.7, 2.54], [7.61, 6.08, 8.17], [7.71, 0.91, 2.56], [9.97, 6.34, 7.39], [4.23, 7.4, 8.67], [6.5, 0.24, 4.76], [10.28, 0.57, 7.01]], "H": [[3.49, 8.36, 8.59], [9.43, 9.1, 8.9], [8.72, 9.51, 4.17], [1.38, 8.97, 6.34], [5.86, 5.86, 3.19], [10.35, 8.9, 1.81], [3.57, 4.42, 3.16], [3.68, 8.85, 10.64], [8.93, 7.43, 10.03], [1.54, 0.64, 4.94], [5.89, 6.63, 5.83], [8.31, 9.57, 6.64], [4.25, 7.8, 5.18], [8.95, 10.62, 0.57], [2.47, 2.51, 3.42], [10.06, 6.89, 3.64], [3.99, 3.23, 5.91], [3.78, 1.44, 4.91], [0.42, 7.51, 0.58], [0.86, 5.65, 2.9], [7.88, 7.21, 3.26], [10.59, 2.56, 8.78], [4.5, 1.5, 2.91], [5.79, 4.31, 5.58], [7.26, 9.35, 1.26], [7.54, 7.74, 5.25], [1.47, 8.35, 8.91], [4.13, 7.35, 1.4], [8.49, 0.03, 2.22], [7.46, 9.07, 9.95], [7.1, 3.4, 1.96], [2.12, 5.35, 4.72], [5.29, 3.56, 2.23], [9.48, 1.24, 7.64], [8.43, 5.61, 4.88], [7.53, 0.35, 8.07], [7.48, 0.83, 10.14], [4.68, 7.28, 7.55], [7.12, 3.79, 4.31], [9.36, 7.08, 1.76], [2.28, 7.13, 6.79], [1.23, 7.24, 4.73]], "N": [[1.8, 4.23, 9.93], [9.89, 7.45, 6.47], [5.61, 8.43, 2.91], [0.59, 10.65, 7.86], [2.41, 2.09, 7.47], [6.25, 2.96, 10.56], [5.09, 0.01, 0.83], [7.48, 2.97, 7.9], [0.42, 6.07, 8.24], [4.6, 5.09, 0.19], [3.21, 10.31, 6.7], [7.27, 1.19, 5.6], [9.36, 3.18, 5.81], [5.25, 1.32, 7.32], [5.59, 9.97, 5.44], [2.5, 0.17, 1.69], [0.72, 9.63, 10.6], [3.17, 6.22, 8.89], [6.59, 0.26, 3.32], [5.41, 9.73, 8.55], [9.16, 4.54, 2.69], [9.82, 5.15, 0.02], [7.08, 6.45, 0.97], [3.5, 2.56, 0.77], [2.16, 5.91, 1.14], [3.33, 9.78, 3.81], [7.41, 7.49, 7.87], [10.55, 3.47, 8.3], [8.7, 1.85, 3.41], [4.66, 3.74, 8.31], [9.09, 2.52, 0.5], [6.81, 5.33, 9.12], [0.98, 1.62, 10.59], [8.79, 5.44, 7.57], [0.89, 3.7, 1.71], [1.87, 8.52, 2.09], [5.32, 7.49, 9.73], [3.01, 0.19, 9.46], [10.01, 0.5, 5.62]], "Si": [[1.81, 7.13, 8.18], [10.14, 9.98, 4.33], [9.66, 5.54, 4.06], [3.39, 5.66, 3.98], [0.45, 8.23, 5.48], [2.99, 5.4, 10.43], [1.87, 2.93, 0.36], [8.81, 6.56, 0.52], [4.73, 8.9, 4.33], [3.95, 1.08, 1.63], [4.1, 2.53, 7.23], [8.25, 8.11, 6.48], [7.94, 3.43, 3.14], [6.51, 8.48, 8.99], [1.55, 3.58, 7.21], [6.11, 9.87, 2.03], [9.8, 3.9, 1.21], [4.94, 3.53, 0.81], [6.95, 1.44, 7.27], [10.25, 0.91, 2.65], [8.94, 3.73, 7.38], [10.0, 1.0, 0.28], [5.94, 6.1, 10.42], [4.38, 9.97, 10.0], [2.88, 7.15, 2.14], [0.22, 4.83, 9.42], [2.24, 0.41, 7.91], [6.6, 7.0, 2.58], [4.89, 10.35, 7.02], [1.85, 0.15, 0.08], [10.34, 10.19, 9.32], [0.24, 3.88, 5.2], [2.95, 0.22, 5.06], [6.31, 3.69, 8.98], [7.44, 1.8, 0.57], [4.93, 5.51, 5.71], [3.63, 4.98, 7.61], [1.0, 2.65, 3.31], [8.83, 1.68, 5.15]]}}, "density": {"method": "It's an input.", "g_per_cm3": 2.42}, "pressure": {"method": "The static pressure at that density, in r²SCAN+rVV10 by our DFT code.", "known_error": "It was within 1.5 GPa of VASP's in 19 films. It depends on the quench, and isn't a prediction of a deposited film's stress.", "gpa": 3.1}, "thermal_conductivity": {"method": "Calculated by the harmonic theory of Allen and Feldman, in r²SCAN+rVV10 without spin, by our plane-wave PAW DFT code. That relaxed the cell's atoms again at its volume, to 0.003 eV/Å, and found its force constants by perturbation theory, at 500 eV and the k-point (¼, ¼, ¼). They were interpolated to 4×4×4 wavevectors, with the long-ranged forces of the Born charges. A mode's diffusivity sums its couplings to the others by the heat flux, and we gave that sum's delta function a Gaussian's standard deviation of 1.8 meV, which is four spacings of the lower half of the modes. The modes have Bose–Einstein statistics, and the structure is frozen at every temperature. Anharmonicity, the long free paths of sound waves, any electrons' heat and a film's interfaces are left out.", "known_error": "It failed its check, and can read far too low. For 17 films of silicon nitride, silicon and carbon at room temperature, it gave a median 0.7 of the measured value, and 0.4 to 1.0 for eight in ten. It told them apart no better than one constant does. Hydrogenated silicon came out at a third of the measured value, and a bulk diamond-like carbon at under a tenth. Three carbon films read 0.8 to 1.5 at room temperature, and 0.4 to 0.9 at 100 K.", "cautions": ["Some of these results are doubtful; see the notes after them."], "at_300_k_w_per_m_k": 0.883, "along_x_y_and_z_at_300_k_w_per_m_k": [0.899, 0.812, 0.936], "by_temperature_w_per_m_k": {"100 K": 0.376, "150 K": 0.56, "200 K": 0.697, "250 K": 0.802, "300 K": 0.883, "400 K": 0.995, "500 K": 1.07, "600 K": 1.11}, "notes_on_the_results": {"cautions": ["In this cell, halving or doubling the Gaussian changes the value at 100 K by 12%."]}}, "dielectric_response": {"method": "Perturbation theory in r²SCAN+rVV10 by our DFT code, on a shifted 2×2×2 mesh, with the ions' part from the harmonic modes at Γ. One soft mode can dominate that part in a cell.", "known_error": "These weren't checked against measurements, and defect levels in a quenched cell's gap can inflate them. In 16 cells the electronic constant was a median 7% above that of a method in VASP, and the static one 11%.", "electronic_dielectric_constant": 4.71, "static_dielectric_constant": 8.06, "mean_born_charges_e": {"B": 1.74, "H": -0.45, "N": -2.52, "Si": 2.6}}, "run_times": ["r²SCAN+rVV10 relaxation, perturbation theory with a field and Allen–Feldman sums in our DFT code (129 atoms): 981 s on 16 vCPUs (AMD EPYC)."]}